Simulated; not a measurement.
{"formula": "Ca5V3O12(O2)", "space_group": "P6_3/m", "property": "lattice thermal conductivity", "of": {"temperature_K": 300}, "method": {"name": "harmonic phonons by finite displacements in r²SCAN", "program": "The DFT code for the forces and phonopy 4.13 for the interpolation, with our own scripts for the force constants and sums"}, "notes": ["Those differ slightly, which adds to the error of any difference between the runs, and can by itself fail a check.", "The electrons are smeared by 0.15 eV, which weakens any anomaly that comes from the Fermi surface.", "The k-points can move a metal's low modes far: in our tests a denser mesh raised one by half in one metal, and made a large imaginary one real in another.", "The spectrum is that of this magnetic state, and weak moments that the real metal lacks could hide an instability.", "r²SCAN can invent an imaginary mode in a magnetic metal: in our test it gave a stable ferromagnet (hcp Co) a large one, in two programs.", "The remaining notes are on the crystal's structure and ground state.", "r²SCAN can give a metal moments that are too large, or that the real one lacks, and can choose the wrong order."], "caution": "Some of these results are doubtful; see the notes after them.", "values": {"conductivity_W_per_m_K": null}, "structure": {"cell": {"a": 9.866, "c": 6.912}, "sites": [["Ca", "4f", "1/3", "2/3", 0.0026], ["Ca", "6h", 0.2527, 0.0149, 0.25], ["V", "6h", 0.4058, 0.3754, 0.25], ["O", "4e", 0, 0, 0.095], ["O", "6h", 0.1651, 0.6635, 0.25], ["O", "6h", 0.5287, 0.1366, 0.25], ["O", "12i", 0.0883, 0.3421, 0.5548]], "relaxed_in": "r²SCAN", "starting_structure": "a guess, made by putting other elements into another crystal's structure, and relaxing or resizing it with learned potentials"}, "ground_state": {"method": "r²SCAN", "program": "dft", "energy_above_hull_meV_per_atom": 0, "magnetic_order": "ferromagnetic", "kind_of_order_is_decided_in_this_method": false}, "notes_on_the_results": {"notes": ["No conductivity was calculated, since the Boltzmann equation needs every phonon to be real.", "Harmonic force constants are symmetric, but those from this crystal's frozen waves depart from that by up to 2 eV/Å², where under 0.01 is usual. So the waves' forces are unsound, perhaps because the electrons didn't keep one state as the atoms moved, and they don't show whether the crystal would distort. None of the spectrum's numbers counts as a value.", "The imaginary modes weren't calculated again with more k-points, although too few can make one where the bands are steep.", "There are imaginary modes at 2 of the 4 wavevectors that were calculated. The lowest calculated mode is 900i cm⁻¹ at M. It has 95% of its kinetic energy on O, and moves the atoms mostly perpendicular to c. O moves furthest.", "The remaining notes are on the crystal's structure and ground state.", "The magnetic order is undecided, since the lowest states are too close to rank with confidence.", "The crystal's O₂ or O₃ groups have unpaired electrons, which r²SCAN spreads into a band. The superoxides of K, Rb and Cs are really insulators (Kováčik et al., 2012, arXiv:1206.1423), and this crystal may well be one too."], "on_the_method": {"known_error": "This calculation's forces are unsound, so the errors that the method had in our tests don't apply to it."}}, "run_times": {"this_property": ["r²SCAN single point, 98 runs (spin-polarised): from 35 s (44 atoms, 96 k-points) to 2.3 h (88 atoms, 48 k-points) on 16 vCPUs, summing to 50 h.", "r²SCAN single point, 12 runs (88 atoms, 48 k-points, spin-polarised): 24 to 43 min each on 16 vCPUs, summing to 5.8 h.", "phonopy, phonon spectrum and thermal properties from given force constants (44 atoms): 4 s on 4 vCPUs (Intel Xeon).", "phonopy, phonon density of states from given force constants (44 atoms): 2 s on 4 vCPUs (Intel Xeon).", "Together these used 885 vCPU-hours."]}}